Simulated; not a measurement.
{"formula": "Ag2HfF6", "space_group": "P-62m", "property": "Seebeck coefficient against doping and temperature", "of": {"carriers": "holes"}, "method": {"name": "Boltzmann equation at a constant relaxation time, on r²SCAN's bands with spin–orbit coupling", "program": "The DFT code and BoltzTraP2 26.3.1", "known_error": "In our only tests with gaps over 1 eV in r²SCAN, on three oxides and TiCoSb, whose gaps reach 2.2 eV, it fell short of all 14 measured coefficients, typically by a third."}, "notes": ["BoltzTraP2 interpolated the bands from 55 k-points that symmetry leaves distinct, and misses further points near the edges by about 1 meV.", "Each mass is that of one parabolic band with as many holes and the same conductivity or Seebeck coefficient.", "The values without an axis are for grains of all orientations side by side.", "While one sign of carrier conducts, the coefficient depends on how the relaxation time changes with energy, and not on its length. The second set of values has scattering in proportion to the density of states, which in doped crystals missed measurements by more, nearly always falling short, and sometimes had the wrong sign.", "Doping only moves the Fermi level in the static crystal's bands, which is crude at 10²¹ per cm³. Phonon drag and polarons are left out, and whether the crystal can be so doped or so heated isn't calculated.", "The remaining notes are on the crystal's structure and ground state.", "r²SCAN puts Cu's and Ag's filled d levels too high, so such a compound's gap is typically 1 to 2 eV too narrow, and can close.", "With spin–orbit coupling a gap in r²SCAN is usually too narrow, so it needn't be nearer the real one than the gap without."], "caution": "Some of these results are doubtful; see the notes after them.", "structure": {"cell": {"a": 6.143, "c": 3.411}, "sites": [["Ag", "2c", "1/3", "2/3", 0], ["Hf", "1b", 0, 0, 0.5], ["F", "3f", 0.2279, 0, 0], ["F", "3g", 0.664, 0, 0.5]], "relaxed_in": "r²SCAN", "starting_structure": "a calculated one, made by putting other elements into a structure from the Materials Project or the Crystallography Open Database and relaxing it with the learned potential PET-OMat"}, "values": {"net_doping_per_cm3": [1e+18, 1e+19, 1e+20, 1e+21], "seebeck_coefficient_microvolt_per_K": {"300 K": [757, 559, 362, 175], "600 K": [867, 668, 470, 276], "900 K": [926, 728, 530, 333]}, "seebeck_coefficient_with_scattering_by_density_of_states_microvolt_per_K": {"300 K": [681, 482, 286, 104], "600 K": [794, 596, 398, 203], "900 K": [860, 661, 463, 267]}, "seebeck_coefficient_by_axis_microvolt_per_K": {"a": {"300 K": [754, 555, 358, 170], "600 K": [845, 647, 449, 253], "900 K": [893, 694, 496, 299]}, "c": {"300 K": [865, 669, 478, 331], "600 K": [1030, 832, 634, 436], "900 K": [1041, 843, 645, 445]}}, "conductivity_over_relaxation_time_1e18_per_ohm_m_s": {"300 K": [0.0033, 0.033, 0.32, 2.7], "600 K": [0.0014, 0.014, 0.14, 1.3], "900 K": [0.00093, 0.0093, 0.092, 0.89]}, "conductivity_over_relaxation_time_by_axis_1e18_per_ohm_m_s": {"a": {"300 K": [0.0048, 0.048, 0.47, 3.9], "600 K": [0.0019, 0.019, 0.19, 1.7], "900 K": [0.0011, 0.011, 0.11, 1.0]}, "c": {"300 K": [0.00031, 0.0031, 0.031, 0.29], "600 K": [0.0005, 0.005, 0.05, 0.51], "900 K": [0.00062, 0.0062, 0.062, 0.63]}}, "fermi_level_below_the_valence_band_top_eV": {"300 K": [-0.17, -0.11, -0.05, 0.02], "600 K": [-0.42, -0.3, -0.18, -0.06], "900 K": [-0.69, -0.51, -0.33, -0.15]}, "conductivity_mass_in_electron_masses": {"300 K": [8.5, 8.5, 8.7, 10], "600 K": [20, 20, 20, 21], "900 K": [30, 30, 31, 32]}, "seebeck_mass_in_electron_masses": {"300 K": [7.7, 7.7, 7.7, 7.7], "600 K": [9.0, 9.0, 9.0, 9.1], "900 K": [9.5, 9.5, 9.5, 9.5]}, "highest_power_factor_over_relaxation_time_1e10_W_per_m_K2_s": {"300 K": 8.4, "600 K": 10, "900 K": 9.9}, "doping_at_that_power_factor_per_cm3": {"300 K": 9e+20, "600 K": 1e+21, "900 K": 1e+21}, "seebeck_coefficient_at_that_power_factor_microvolt_per_K": {"300 K": 181, "600 K": 276, "900 K": 333}, "gap_of_these_bands_eV": 2.81}, "ground_state": {"method": "r²SCAN", "program": "dft", "energy_above_hull_meV_per_atom": 15, "magnetic_order": "none"}, "notes_on_the_results": {"notes": ["The holes are so heavy that they may hop rather than move in bands, which the calculation assumes.", "The bands have a gap of 2.81 eV, against a gap of 3.02 eV without spin–orbit coupling.", "Within 0.3 eV of their top, the valence bands have maxima at A (one valley), at a point near k = (0.33, 0.33, 0.23) (4 valleys, in one spin–orbit branch, 0.10 eV lower), at Γ (one valley, 0.12 eV lower), at A (one valley, 0.12 eV lower) and further off at other points. Here k is in the reciprocal axes of the conventional cell. Valleys with a barrier of under 15 meV between them count as one. Where the coupling parts the spins, a valley that is named for a point may lie beside it.", "The highest power factor is sought among the dopings of 10¹⁷ to 10²¹ per cm³ that give the coefficient the carriers' own sign, and leave the Fermi level within 0.5 eV of the gap. At 600 and 900 K it is still rising at one of those limits.", "The remaining notes are on the crystal's structure and ground state.", "The crystal lies 15 meV per atom above another structure of this formula, one built by analogy with a form of K₂HfF₆, in space group C2/c."]}, "run_times": {"this_property": ["r²SCAN+SOC single point with band energies, 2 runs (9 atoms, 112 k-points): 10 s (bands at 42 k-points) and 11 s (bands at 45 k-points) on 16 vCPUs (Intel Xeon).", "BoltzTraP2, band interpolation and Boltzmann transport (9 atoms, 22 bands, 55 irreducible k-points): 10 s on 4 vCPUs (AMD EPYC).", "BoltzTraP2, band interpolation and search for valleys (9 atoms, 22 bands, 55 irreducible k-points): 3 s on 4 vCPUs (AMD EPYC).", "Together these used 6.5 vCPU-minutes."]}}